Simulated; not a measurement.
{"formula": "LiNbO3", "space_group": "R3c", "property": "a dopant's or impurity's charge states, levels and formation energy", "of": {"defect": "S on O's site"}, "series": ["Guests on O's site in LiNbO3 (R3c)", "S on O's site in different crystals"], "results": {"r²SCAN": {"method": {"name": "r²SCAN supercell at one k-point, searched from several starting structures in PBEsol, corrected for its size, and set against HSE06's band edges, with the energies of the states that are stable or nearly so from a larger supercell of 190 atoms", "program": "VASP 6.6.1 for the supercells and the alignment of the band edges, and our DFT code for the host's permittivities, gap in HSE06 and competing phases, with our own scripts for the search, the relaxations and the size correction", "known_error": "As it's run here, against 16 measured levels of s and p elements on a site (12 in Si or Ge), this method was 0.09 eV off on average, or 7% of the gap (34% at worst), where guessing mid-gap is 31% off. That passed our mark. It gave no value for 2 more. The tests of the method as it's run here weren't blind: the calculation, and our rules for which values count, were refined after results on those cases had been seen, though nothing was fitted to them. Formation energies were checked only for 8 interstitial 3d metals in Si, and were 0.43 eV (16%) from measured ones on average, and mostly too low.", "formation_energies": "They are VASP's, all lowered by 0.15 eV, which is our DFT code's difference from it on single points at a charge of +2, each with its own elements. That is because VASP's PAW files here are lighter. At a charge of +6 the shifted energy still lies about 0.21 eV above our DFT code's."}, "values": {"host_band_gap_in_HSE06_eV": 5.03, "stable_charges": [6, 2, 0], "further_charges_may_be_stable": true, "transition_levels": [{"charges": "+6/+2", "above_valence_band_eV": 2.39, "below_conduction_band_eV": 2.64}, {"charges": "+2/0", "above_valence_band_eV": 2.65, "below_conduction_band_eV": 2.38}], "formation_energy_with_fermi_level_at_valence_band_top_eV": {"+6": -13.13, "+5": -10.02, "+4": -8.35, "+3": -5.22, "+2": -3.59, "+1": -0.52, "0": 1.72}, "formation_energy_with_fermi_level_in_mid_gap_eV": 1.44, "growth_for_these_energies": {"favours_the_defect": "most", "chemical_potentials_from_elements_at_0_K_eV": {"S": -0.02, "O": -2.63}, "in_equilibrium_with": ["solid NbS₄ (structure by analogy)", "solid Li₃NbS₄ from the Materials Project", "solid Li₂Nb₃S₆ (structure by analogy)"]}, "capture_of_a_carrier": {"charge_before": 1, "captures": "electron", "zero_phonon_line_eV": 2.79, "relaxation_energy_eV": 0.99, "mean_phonon_energy_meV": 57, "huang_rhys_factor": 17.4, "classical_barrier_to_nonradiative_capture_eV": 0.81, "emission_peak_if_radiative_eV": 1.8, "emission_width_at_300_K_eV": 0.63}}, "bader_charges": {"method": "Bader's partition of r²SCAN's density in our DFT code, on VASP's structures and spins, in units of e. They are usually much smaller than formal charges.", "by_the_cell's_charge": {"+6": {"guest": 2.5, "atom_that_it_replaces": -1.26, "nearest_neighbours": [{"element": "O", "count": 3, "mean_charge": -1.35, "in_the_perfect_crystal": -1.26}]}, "+2": {"guest": -0.02, "atom_that_it_replaces": -1.26, "nearest_neighbours": [{"element": "O", "count": 1, "mean_charge": -1.25, "in_the_perfect_crystal": -1.26}]}, "0": {"guest": -1.04, "atom_that_it_replaces": -1.26, "nearest_neighbours": [{"element": "Li", "count": 2, "mean_charge": 0.89, "in_the_perfect_crystal": 0.91}, {"element": "Nb", "count": 2, "mean_charge": 2.74, "in_the_perfect_crystal": 2.87}]}, "−1": {"guest": -1.08, "atom_that_it_replaces": -1.26, "nearest_neighbours": [{"element": "Li", "count": 2, "mean_charge": 0.89, "in_the_perfect_crystal": 0.91}, {"element": "Nb", "count": 2, "mean_charge": 2.7, "in_the_perfect_crystal": 2.87}]}}}, "second_code": {"method": "Our DFT code repeated the stable states in r²SCAN as single points on VASP's structures and spins, with its own PAW files and its own energies of the elements. It then searched each for a lower electronic state, with the spin free and the atoms held. The structures, the band edges, any change in a larger supercell and any hydrogen-like estimate are taken from the first calculation, so those aren't checked.", "levels_above_valence_band": {"(+6/+2)": {"VASP_eV": 2.39, "dft_eV": 2.44, "difference_as_percent_of_the_gap": 1.1}, "(+2/0)": {"VASP_eV": 2.65, "dft_eV": 2.68, "difference_as_percent_of_the_gap": 0.6}}, "formation_energy_from_the_elements_in_mid_gap": {"VASP_eV": 4.21, "dft_eV": 4.06, "difference_as_percent": -3.5}, "search_by_charge": {"+6": "It found no state more than 0.05 eV lower.", "+2": "It found no state more than 0.05 eV lower.", "0": "It found no state more than 0.05 eV lower.", "−1": "It found no state more than 0.05 eV lower."}}, "g0w0": {"method": "Our DFT code ran G₀W₀ from r²SCAN, without spin–orbit coupling, on the host's own cell, with a k-mesh of 3×3×3, and on the defect's closed shells, with the supercell's 80 sites and one k-point. A closed shell's quasiparticle gives the level with the atoms held, and our own code corrects that for the cell's size, taking its charge as a point. VASP's energy of the relaxation that follows is added where an electron leaves, and subtracted where one arrives. A level that takes several electrons at once is the mean of its steps. These levels weren't converged in the cell's size or checked against measurements, and a d or f level can depend strongly on the functional from which G₀W₀ starts.", "host's_gap_eV": 5.3, "levels": {"(+2/0)": {"r²SCAN's_level_as_percent_of_HSE06's_gap": 53, "G₀W₀'s_level_above_its_valence_band_eV": 2.77, "as_percent_of_its_gap": 52, "steps": [{"from_charge": 2, "to_charge": 1, "G₀W₀'s_level_with_the_atoms_held_eV": 4.64, "r²SCAN's_relaxation_energy_eV": 1.29, "change_in_a_larger_supercell_eV": -0.05}, {"from_charge": 0, "to_charge": 1, "G₀W₀'s_level_with_the_atoms_held_eV": 1.41, "r²SCAN's_relaxation_energy_eV": 0.88, "change_in_a_larger_supercell_eV": -0.04}]}}}}, "HSE06": {"method": {"name": "HSE06 supercell at one k-point, with the atoms relaxed from where r²SCAN left them after a search in PBEsol, and corrected for its size, with r²SCAN's changes of energy in a larger supercell of 190 atoms", "program": "Our DFT code, after the semilocal runs in VASP 6.6.1, with our own scripts for the search, the relaxations and the size correction", "known_error": "As it's run here, against 18 measured levels of s and p elements on a site (13 in Si or Ge), this method was 0.08 eV off on average, or 9% of the gap (36% at worst), and mostly too high, where guessing mid-gap is 32% off. That passed our mark. The tests of the method as it's run here weren't blind: the calculation, and our rules for which values count, were refined after results on those cases had been seen, though nothing was fitted to them."}, "values": {"host_band_gap_eV": 5.13, "stable_charges": [6, 2, 0], "further_charges_may_be_stable": true, "transition_levels": [{"charges": "+6/+2", "above_valence_band_eV": 2.59, "below_conduction_band_eV": 2.54}, {"charges": "+2/0", "above_valence_band_eV": 2.8, "below_conduction_band_eV": 2.33}]}}, "DD-RSH-CAM": {"method": {"name": "DD-RSH-CAM supercell at one k-point, with the atoms relaxed from where r²SCAN left them after a search in PBEsol, and corrected for its size, with r²SCAN's changes of energy in a larger supercell of 190 atoms", "program": "Our DFT code, after the semilocal runs in VASP 6.6.1, with our own scripts for the search, the relaxations and the size correction", "known_error": "As it's run here, against 16 measured levels of s and p elements on a site (13 in Si or Ge), this method was 0.10 eV off on average, or 10% of the gap (42% at worst), and mostly too high, where guessing mid-gap is 31% off. That passed our mark. It gave no value for 2 more. The tests of the method as it's run here weren't blind: the calculation, and our rules for which values count, were refined after results on those cases had been seen, though nothing was fitted to them."}, "values": {"host_band_gap_eV": 6.19, "stable_charges": [6, 2, 0], "further_charges_may_be_stable": true, "transition_levels": [{"charges": "+6/+2", "above_valence_band_eV": 3.39, "below_conduction_band_eV": 2.81}, {"charges": "+2/0", "above_valence_band_eV": 3.52, "below_conduction_band_eV": 2.67}]}}}, "formation_energy_from_the_elements_in_mid_gap": {"about": "The guest comes from its element at 0 K, and any atom that it replaces returns to its own, so no compound limits their chemical potentials. The Fermi level is in the middle of HSE06's gap, and each method has its own lowest charge there. The elements have r²SCAN's structures and magnetic orders in each method, but for weak moments and moves worth under 0.05 eV, and any change that r²SCAN found in a larger supercell is added in each. Unless it's noted otherwise, the r²SCAN and rev-vdW-DF2 values are VASP's, shifted by our DFT code's difference from it on single points in r²SCAN. The HSE06 value comes from the same code and supercells as its levels, with no dispersion forces. The rev-vdW-DF2 value comes from single points in VASP on r²SCAN's structures and spins, at each charge within 0.5 eV of the lowest in r²SCAN. HSE06's and rev-vdW-DF2's formation energies haven't been checked against measurements.", "r²SCAN": {"program": "VASP, shifted towards our DFT code", "charge": 2, "energy_eV": 4.06}, "HSE06": {"no_value": "It isn't settled in this method."}, "rev-vdW-DF2": {"program": "VASP, shifted towards our DFT code", "charge": 2, "energy_eV": 4.04}, "agreement": {"on_the_sign": "they agree", "spread_eV": 0.02, "spread_as_percent_of_the_mean_size": 0}}, "explaining_quantities": {"about": "These are for the first supercell, and the charges that came out stable, except those whose energy is only an estimate. Each functional relaxes from the last one's structure, and stops once it's predicted to gain under 8 meV more (16 in r²SCAN, after its first step), so distances may be a few hundredths of an Å off its own minimum, or still the last one's. One k-point can split bonds that should be equal, by as much as 6% for a soft centre in a narrow gap, and so a splitting of that size doesn't show a real distortion. A guest's move off its site may be false too. Orbitals are Kohn–Sham ones at the supercell's one k-point, which misses the band edges, and count from that functional's own valence-band top with no correction for the cell's charge, so they aren't transition levels. The nearest atoms needn't all be bonded.", "host_band_edges_on_r²SCAN's_structure_with_the_mean_potentials_aligned": {"r²SCAN": {"valence_band_top_eV": 0.0, "conduction_band_bottom_eV": 3.94}, "HSE06": {"valence_band_top_eV": -0.71, "conduction_band_bottom_eV": 4.32}}, "host_static_permittivity_in_r²SCAN_principal_values": [24.3, 39.6, 39.6], "r²SCAN": {"moments_and_shares": "within VASP's atomic spheres", "nearest_atoms_of_the_replaced_atom_Å": {"Nb": [1.9, 2.14], "Li": [2.03, 2.23]}, "by_charge": {"+6": {"nearest_atoms_Å": {"O": [1.58, 2.36]}, "guest_off_its_site_Å": 2.17, "largest_move_of_a_host_atom_Å": 0.96, "the_cell's_moment_μB": 0, "highest_filled_orbital": {"eV": 0.14, "percent_on_the_guest": 10}, "lowest_empty_orbital": {"eV": 3.5, "percent_on_the_guest": 1}}, "+2": {"nearest_atoms_Å": {"O": [1.68], "Li": [2.23, 2.43], "Nb": [2.48]}, "guest_off_its_site_Å": 0.67, "largest_move_of_a_host_atom_Å": 0.78, "the_cell's_moment_μB": 0, "highest_filled_orbital": {"eV": 1.0, "percent_on_the_guest": 42}, "lowest_empty_orbital": {"eV": 3.53, "percent_on_the_guest": 4}}, "0": {"no_atom_moved_in_this_functional": true, "nearest_atoms_Å": {"Li": [2.21, 2.39], "Nb": [2.3, 2.42]}, "guest_off_its_site_Å": 0.33, "largest_move_of_a_host_atom_Å": 0.43, "the_cell's_moment_μB": 0, "highest_filled_orbital": {"eV": 1.3, "percent_on_the_guest": 51}, "lowest_empty_orbital": {"eV": 3.87, "percent_on_the_guest": 0}}, "-1": {"is_settled": false, "nearest_atoms_Å": {"Li": [2.2, 2.42], "Nb": [2.31, 2.37]}, "guest_off_its_site_Å": 0.36, "largest_move_of_a_host_atom_Å": 0.49, "the_cell's_moment_μB": 1, "moment_on_the_guest_μB": 0.0, "highest_filled_orbital": {"eV": 3.45, "percent_on_the_guest": 1}, "lowest_empty_orbital": {"eV": 3.8, "percent_on_the_guest": 0}}}}, "HSE06": {"moments_and_shares": "Hirshfeld's and Voronoi's, in our DFT code", "nearest_atoms_of_the_replaced_atom_Å": {"Nb": [1.86, 2.14], "Li": [2.06, 2.25]}, "by_charge": {"+6": {"nearest_atoms_Å": {"O": [1.56, 1.56], "Li": [2.39]}, "guest_off_its_site_Å": 2.22, "largest_move_of_a_host_atom_Å": 0.98, "the_cell's_moment_μB": 0, "highest_filled_orbital": {"eV": 0.15, "percent_on_the_guest": 10}, "lowest_empty_orbital": {"eV": 4.84, "percent_on_the_guest": 2}}, "+2": {"nearest_atoms_Å": {"O": [1.67], "Li": [2.24, 2.44], "Nb": [2.49]}, "guest_off_its_site_Å": 0.71, "largest_move_of_a_host_atom_Å": 0.78, "the_cell's_moment_μB": 0, "highest_filled_orbital": {"eV": 1.28, "percent_on_the_guest": 48}, "lowest_empty_orbital": {"eV": 4.85, "percent_on_the_guest": 7}}, "0": {"nearest_atoms_Å": {"Li": [2.21, 2.38], "Nb": [2.3, 2.41]}, "guest_off_its_site_Å": 0.35, "largest_move_of_a_host_atom_Å": 0.41, "the_cell's_moment_μB": 0, "highest_filled_orbital": {"percent_on_the_guest": 57}, "lowest_empty_orbital": {"eV": 5.18, "percent_on_the_guest": 2}}, "-1": {"is_settled": false, "nearest_atoms_Å": {"Li": [2.2, 2.41], "Nb": [2.32, 2.38]}, "guest_off_its_site_Å": 0.4, "largest_move_of_a_host_atom_Å": 0.48, "the_cell's_moment_μB": 1, "moment_on_the_guest_μB": 0.01, "highest_filled_orbital": {"eV": 4.27, "percent_on_the_guest": 2}, "lowest_empty_orbital": {"eV": 5.02, "percent_on_the_guest": 2}}}}, "DD-RSH-CAM": {"moments_and_shares": "Hirshfeld's and Voronoi's, in our DFT code", "nearest_atoms_of_the_replaced_atom_Å": {"Nb": [1.85, 2.13], "Li": [2.08, 2.25]}, "by_charge": {"+6": {"nearest_atoms_Å": {"Li": [2.4]}, "guest_off_its_site_Å": 2.24, "largest_move_of_a_host_atom_Å": 0.96, "the_cell's_moment_μB": 0, "highest_filled_orbital": {"eV": 0.22, "percent_on_the_guest": 14}, "lowest_empty_orbital": {"eV": 5.92, "percent_on_the_guest": 2}}, "+2": {"nearest_atoms_Å": {"O": [1.65], "Li": [2.25, 2.45], "Nb": [2.49]}, "guest_off_its_site_Å": 0.74, "largest_move_of_a_host_atom_Å": 0.8, "the_cell's_moment_μB": 0, "highest_filled_orbital": {"eV": 1.52, "percent_on_the_guest": 51}, "lowest_empty_orbital": {"eV": 5.93, "percent_on_the_guest": 6}}, "0": {"nearest_atoms_Å": {"Li": [2.24, 2.38], "Nb": [2.31, 2.41]}, "guest_off_its_site_Å": 0.35, "largest_move_of_a_host_atom_Å": 0.42, "the_cell's_moment_μB": 0, "highest_filled_orbital": {"eV": 1.85, "percent_on_the_guest": 59}, "lowest_empty_orbital": {"eV": 6.26, "percent_on_the_guest": 2}}, "-1": {"is_settled": false, "nearest_atoms_Å": {"Li": [2.21, 2.41], "Nb": [2.34, 2.38]}, "guest_off_its_site_Å": 0.41, "largest_move_of_a_host_atom_Å": 0.48, "the_cell's_moment_μB": 1, "moment_on_the_guest_μB": 0.01, "highest_filled_orbital": {"eV": 4.7, "percent_on_the_guest": 2}, "lowest_empty_orbital": {"eV": 6.08, "percent_on_the_guest": 2}}}}}, "structure": {"host": {"relaxed_in": "r²SCAN", "relaxed_by": "our DFT code", "cell": {"a": 5.138, "c": 13.884}, "sites": [["Li", "6a", 0, 0, 0], ["Nb", "6a", 0, 0, 0.2181], ["O", "18b", 0.0448, 0.3435, 0.2812]], "starting_structure": "a measured one from the Crystallography Open Database"}, "defect_in_r²SCAN": {"supercell_vectors_Å": [[-5.138, -8.899, 0.0], [-10.275, 0.0, 0.0], [-5.138, -2.966, -9.256]], "the_16_nearest_atoms_from_the_guest_by_charge_Å": {"+6": [["O", -1.39, -0.07, -0.72], ["O", 0.72, -1.12, -0.82], ["O", 0.54, 1.24, -0.81], ["O", -1.09, -1.65, 1.3], ["Li", -0.32, 0.11, 2.36], ["O", -1.17, 1.68, 1.3], ["Nb", -0.16, 0.08, -2.64], ["Li", -0.21, -2.96, -0.24], ["Li", 2.5, 1.65, -0.37], ["Li", -2.73, 1.55, -0.21], ["Nb", -0.19, 3.13, 0.47], ["Nb", 2.7, -1.72, 0.19], ["Nb", -2.83, -1.5, 0.46], ["O", 1.46, -2.61, 1.28], ["O", 1.49, 2.69, 1.31], ["O", 3.31, -0.11, -0.9]], "+2": [["O", -0.38, 0.91, -1.35], ["Li", -1.79, -0.27, 1.3], ["Li", 1.53, 1.3, -1.37], ["Nb", 1.38, -1.95, -0.69], ["Nb", 1.22, 1.42, 1.87], ["O", -0.33, -1.73, -2.09], ["O", 0.27, 2.76, 0.53], ["O", -2.41, 1.48, 0.43], ["O", 2.14, -0.43, -1.96], ["O", 0.24, -3.0, 0.38], ["O", -0.43, 1.17, 2.77], ["O", -2.33, -1.91, 0.42], ["O", 2.73, 1.47, 0.35], ["O", -0.69, -1.54, 2.64], ["Nb", -1.37, 2.85, -0.4], ["Nb", -1.39, -0.43, -2.91]], "0": [["Li", -1.98, -0.15, 0.99], ["Nb", 1.11, -1.81, -0.88], ["Li", 1.07, 1.39, -1.63], ["Nb", 1.02, 1.46, 1.64], ["O", -0.55, -1.52, -2.31], ["O", 0.09, 2.82, 0.19], ["O", -0.9, 1.48, -2.24], ["O", -0.63, 1.3, 2.54], ["O", 1.93, -0.31, -2.24], ["O", -0.92, -1.5, 2.42], ["O", 2.58, 1.55, 0.14], ["O", 0.03, -3.03, 0.08], ["O", -2.6, 1.55, 0.13], ["O", -2.49, -1.8, 0.11], ["O", 1.99, 0.05, 2.44], ["O", 2.71, -1.74, 0.09]], "-1, not settled": [["Li", -1.99, -0.18, 0.91], ["Nb", 1.18, -1.75, -0.95], ["Nb", 1.09, 1.44, 1.55], ["Li", 1.11, 1.35, -1.67], ["O", 0.11, 2.84, 0.16], ["O", -0.53, -1.51, -2.36], ["O", -0.84, 1.49, -2.29], ["O", -0.58, 1.31, 2.53], ["O", 0.05, -2.97, 0.06], ["O", -0.93, -1.52, 2.41], ["O", 1.95, -0.31, -2.27], ["O", -2.58, 1.56, 0.09], ["O", 2.6, 1.58, 0.12], ["O", -2.49, -1.81, 0.06], ["O", 2.04, 0.04, 2.4], ["O", 2.76, -1.73, 0.07]]}}}, "notes": {"on all the methods": ["Charges from +6 to −2 were calculated, in a supercell of 80 atoms whose images lie 10.3 Å apart. There, at one mean-value k-point, away from Γ, VASP relaxed 141 defect structures with PBEsol, and then, with r²SCAN, the best at each charge that the defect held. A relaxation stops, often at its first step in the second functional, once it is predicted to gain under 4 meV more in the first or 8 meV in the second (16 after its first step), and that gain is counted. One that runs out of steps may have up to 50 meV left. The size correction (after Kumagai and Oba) uses a static permittivity of 24 to 40 by axis. Of the structures in PBEsol, 48 began from random distortions, at charges of +6, +4, +2, +1, 0 and −1. Where PBEsol left other forms near the best there, the lowest few were relaxed in r²SCAN too. Last, 15 in PBEsol began from the best structure of a nearby charge, which led to a lower state at a charge of +5. That stage, with its finds carried to nearby charges, lowered the first supercell's own state by 0.14 eV at +5.", "No charge more positive than +6 was calculated, though it may reach one, so a level may be missing, and the formation energy too high.", "At a charge of +6 it has moved so far that it is really an interstitial beside a vacancy.", "An electron that might trap itself beside it wasn't sought.", "Only the nearest neighbours are listed, so longer bonds may be left out.", "Every value leaves out spin–orbit coupling, which in r²SCAN narrows the host's gap by 0.04 eV (1%).", "The host was relaxed with its symmetry kept. On a coarser k-mesh that both codes took, VASP's gap with the supercell's PAW files differs from our DFT code's in HSE06 by −0.108 eV (−2.2%), and in DD-RSH-CAM by −0.125 eV (−2.1%). The conduction-band bottom is set by our DFT code's gap, so depths below it from VASP's cells would change by as much against VASP's own.", "DD-RSH-CAM's share of exact exchange comes from the electronic permittivity in r²SCAN, and wasn't made self-consistent. Fitted to the screening in the random-phase approximation on r²SCAN's bands, its inverse range is 1.40 Å⁻¹.", "The search can still miss a lower structure. In 91 settled defects of a random sample, twelve further random starting structures at each charge that they held lowered the least energy at some Fermi level by over 0.1 eV in 11, in r²SCAN's first supercell. The median of those falls was 0.4 eV (17% of the gap), and the largest 1.9 eV. Counting unstable charges too, 27 of 424 states fell by over 0.1 eV. This record's values include no such further random structures.", "At a charge of +5, the search's last stage replaced its earlier state, for a gain of under 0.5 eV. That earlier state could still be the lower in a larger supercell or a hybrid.", "To scale any error here, 0.1 eV is 2% of this crystal's gap in HSE06. The tests and other runs of ours that the methods' notes cite mostly used earlier builds of the programs."], "on r²SCAN": ["Aligned by the mean electrostatic potential, HSE06's valence-band top lies 0.71 eV below r²SCAN's, and its conduction-band bottom 0.38 eV above r²SCAN's, whose gap is 3.94 eV with the supercell's settings. Unless it is said below, a deep level stays put while those edges move, so its depth changes by that edge's shift.", "With r²SCAN, VASP also relaxed the states that are stable or nearly so in a larger supercell, of 190 atoms whose images lie 13.7 Å apart, and corrected them likewise. That changed their energies by +0.29 eV at +6, +0.13 eV at +5, +0.16 eV at +4, +0.08 eV at +3, +0.05 eV at +2, 0.00 eV at +1, −0.04 eV at 0 and −0.05 eV at −1. The results include those changes, while the structures and the relaxation that follows a capture are the first cell's. Any other charge takes the change of the nearest one that was repeated. Counting from the valence-band top, the first cell alone gave (+6/+2) at 2.45 eV; (+2/0) at 2.70 eV; (0/−1) at 4.81 eV. Not all of that is settled.", "The level (+6/+2) takes more than one electron at once (negative U), and there the charge +5 lies 0.73 eV higher, +4 lies 0.01 eV higher and +3 lies 0.75 eV higher. The level (+2/0) takes more than one electron at once (negative U), and there the charge +1 lies 0.41 eV higher. At a charge of −1 the electron has a wide orbital made of the band's own states, so that electron's energy is counted from the conduction-band bottom, and moves with it from r²SCAN to HSE06.", "At a charge of 0, it has 2 Li at 2.21 to 2.39 Å and 2 Nb at 2.30 to 2.42 Å, where O had 2 Nb at 1.88 to 2.14 Å and 2 Li at 2.05 to 2.24 Å, and lies 0.3 Å off the site. At a charge of −1, with one unpaired electron and 87% of the atoms' spin on eight Nb, it has 2 Li at 2.20 to 2.42 Å and 2 Nb at 2.31 to 2.37 Å, where O had 2 Nb at 1.88 to 2.14 Å and 2 Li at 2.05 to 2.24 Å, and lies 0.4 Å off the site. At a charge of +2, it has 1 O at 1.68 Å and 2 Li at 2.23 to 2.43 Å, where O had 2 Nb at 1.88 to 2.14 Å and 2 Li at 2.05 to 2.24 Å (of which 2 Nb are now 2.48 to 2.65 Å away), and lies 0.7 Å off the site, and one O atom has moved 0.8 Å towards the defect's site.", "At a charge of +4 it or the atoms near it can rearrange, but the best such structure that was found misses being stable by 0.01 eV where it comes nearest: it has 2 O at 1.62 Å, where O had 2 Nb at 1.88 to 2.14 Å and 2 Li at 2.05 to 2.24 Å (of which 2 Li are now 2.34 to 2.63 Å away and 2 Nb are now 2.52 to 3.55 Å away), and lies 1.4 Å off the site.", "At a charge of +1 the defect can capture an electron from the conduction-band bottom, which frees 2.79 eV. The atoms then move, by 2.2 amu^½ Å in mass-weighted distance, and give 0.99 eV to phonons, so the emission peaks at 1.80 eV. Of that relaxation, 0.34 eV is the correction for the cell's size, mostly for the ions' polarisation beyond it. The motion and its forces are only those within the cell. By the forces that set off that motion, the phonons' mean energy is 57 meV, and so the Huang–Rhys factor is 17. That makes the band 0.56 eV wide at half its height in the cold, and 0.63 eV at 300 K. The two states' parabolas cross 0.81 eV up, which is the classical barrier to capture without light. Any error in HSE06's gap passes into these energies. This capture is at the level (+1/0), 2.24 eV above the valence-band top and 2.79 eV below the conduction-band bottom. That isn't among the levels above, since the state at a charge of +1 misses being stable by 0.41 eV where it comes nearest. In that state, with one unpaired electron and 61% of the atoms' spin on one S, it has 2 Li at 2.21 to 2.55 Å and 2 Nb at 2.43 to 2.50 Å, where O had 2 Nb at 1.88 to 2.14 Å and 2 Li at 2.05 to 2.24 Å, and lies 0.4 Å off the site. Stiff modes rule the phonons' mean energy, so the Huang–Rhys factor is a lower bound. The electron is taken from its band's edge, though by this method it first traps itself in this crystal, by 0.37 eV, which would lower the zero-phonon line by as much. In our tests of an earlier version of this method in GaN, emission peaks were 0.15 to 0.9 eV too low, or 4 to 26% of its gap.", "At a charge of +6 the correction for the cell's size is 2.3 eV. It takes the charge as a point, and hasn't been tested here at so high a charge, so what rests on that state is less sure than usual.", "At a charge of −1, but for the move of the conduction-band bottom to HSE06's, electrons are bound hardly more deeply than in the perfect crystal, if at all, and may lie on the host. So that charge isn't counted. Whether a charge more negative than 0 is stable isn't known, since that turns on an energy that this method can't give.", "These numbers aren't settled, and are only for information. With the Fermi level at the valence-band top, the formation energy came out at 6.52 eV at a charge of −1. Counted from the valence-band top, the runs put the level (0/−1) at 4.80 eV.", "O₂ is taken as no richer than at 1000 K and 1 bar, and all else is at 0 K. With the Fermi level less than 2.19 eV above the valence-band top its energy is below zero, so it would form until it had pushed the Fermi level back.", "The size correction reaches 2.3 eV in the first supercell, so the energy at a charge of +6 and +5 is less sure. In such a compound of Nb, HSE06's gap may be too wide as well as too narrow, and the levels' depths err with it. The edges' error also passes into the formation energies of charged states, and of those with a shallow or localised carrier.", "The chemical potentials rest on energies at 0 K in r²SCAN, by our DFT code, of the elements, the host and any competing phases, each relaxed within its symmetry and searched for lower magnetic states in small cells. Those phases were picked from lists of known and predicted crystals by earlier calculations and learned potentials' estimates, so one may have been missed. Unmeasured cells that seem to be only the host with a little of the guest weren't counted.", "The potentials depend on a compound of which our lists have no measured structure. If it isn't really so stable, the defect would usually cost less.", "Between the charges 0 and −1 this S's Bader charge changes by only 0.04 e, so the carriers that make that difference probably lie mostly on the host's atoms."], "on HSE06": ["Our DFT code then relaxed the perfect cell and eight of the defect's structures in HSE06, on the same lattice. The perfect cell's atoms moved by up to 0.06 Å, which gained 0.96 eV, and the defect's structures were given the same moves beforehand. The valence-band top and the gap of 5.13 eV are HSE06's by our DFT code for the crystal's own cell, whose atoms were relaxed likewise, but on a k-mesh and with its symmetry kept. That widened the gap by 0.10 eV.", "The study in r²SCAN has these doubts. At a charge of −1, but for the move of the conduction-band bottom to HSE06's, electrons are bound hardly more deeply than in the perfect crystal, if at all, and may lie on the host. So that charge isn't counted. Whether a charge more negative than 0 is stable isn't known, since that turns on an energy that this method can't give. The hybrid started only from its structures, so a level beside a charge of −1 isn't settled here either.", "A carrier is widely spread in the hybrid. Such an electron's level is less sure. The levels beside a charge of −1 aren't settled.", "A charge of −1 isn't counted, since its last carriers are probably the band's own, which only so small a cell holds near the defect.", "At each structure's end our DFT code searched for a lower electronic state, with the net spin free. The atoms were held in that search, so it can miss a state that is lower only once they have moved. For the states that count it found none more than 0.03 eV lower.", "With r²SCAN, VASP also relaxed the states that are stable or nearly so in a larger supercell, of 190 atoms whose images lie 13.7 Å apart, and corrected them likewise. That changed their energies by +0.29 eV at +6, +0.13 eV at +5, +0.16 eV at +4, +0.08 eV at +3, +0.05 eV at +2, 0.00 eV at +1, −0.04 eV at 0 and −0.05 eV at −1. HSE06 wasn't run in that cell, and its energies at those charges are given the same changes. Any other charge takes the change of the nearest one that was repeated.", "As the Fermi level rises through the gap, the defect's charge seems to go from +6 to +2, then 0, then −1. (+6/+2) lies 2.59 eV above the valence-band top and 2.54 eV below the conduction-band bottom. It takes more than one electron at once (negative U), and there the charge +5 lies 0.94 eV higher, +4 lies 0.11 eV higher and +3 lies 0.97 eV higher. (+2/0) lies 2.80 eV above the valence-band top and 2.33 eV below the conduction-band bottom. It takes more than one electron at once (negative U), and there the charge +1 lies 0.54 eV higher. (0/−1) isn't settled, and came out 4.74 eV above the valence-band top and 0.39 eV below the conduction-band bottom.", "Counting from the valence-band top, the study from r²SCAN's energies, in HSE06's gap of 5.03 eV on r²SCAN's structure, has (+6/+2) at 2.39 eV; (+2/0) at 2.65 eV; (0/−1) at 4.80 eV. Not all of that study's levels are settled.", "At a charge of 0, it has 2 Li at 2.21 to 2.38 Å and 2 Nb at 2.30 to 2.41 Å, where O had 2 Nb at 1.84 to 2.14 Å and 2 Li at 2.09 to 2.26 Å, and lies 0.3 Å off the site. At a charge of −1, with one unpaired electron and 91% of the atoms' spin on eight Nb, it has 2 Li at 2.20 to 2.41 Å and 2 Nb at 2.32 to 2.38 Å, where O had 2 Nb at 1.84 to 2.14 Å and 2 Li at 2.09 to 2.26 Å, and lies 0.4 Å off the site. At a charge of +2, it has 1 O at 1.67 Å and 1 Li at 2.24 Å, where O had 2 Nb at 1.84 to 2.14 Å and 1 Li at 2.09 Å (of which 2 Nb are now 2.49 to 2.66 Å away), and lies 0.7 Å off the site, and one O atom has moved 0.8 Å towards the defect's site. At a charge of +6, it has 3 O at 1.56 Å, where O had 2 Nb at 1.84 to 2.14 Å and 1 Li at 2.09 Å (of which 1 Li is now 2.39 Å away and 2 Nb are now 3.22 to 4.14 Å away), and lies 2.2 Å off the site, and one Li atom has moved 1.0 Å off its site.", "At a charge of +4 it can rearrange, but the best such structure that was found misses being stable by 0.11 eV where it comes nearest: it has 2 O at 1.60 Å, where O had 2 Nb at 1.84 to 2.14 Å and 1 Li at 2.09 Å (of which 1 Li is now 2.34 Å away and 2 Nb are now 2.52 to 3.57 Å away), and lies 1.5 Å off the site.", "The defect's own relaxation in HSE06 gained 0.26 eV at +6, 0.20 eV at +5, 0.12 eV at +4, 0.11 eV at +3, 0.09 eV at +2, 0.05 eV at +1, 0.04 eV at 0 and 0.05 eV at −1. At a charge of −1 a carrier has a wide orbital, which in so small a cell gains up to 0.15 eV too much by exchange with itself, so it may be bound that much less.", "The following capture's numbers are only for information, and aren't settled, since one of its two states isn't counted as stable. At a charge of −1 the defect can capture a hole from the valence-band top, which frees 4.74 eV. The atoms then move, by 2.0 amu^½ Å in mass-weighted distance, and give 0.52 eV to phonons, so the emission peaks at 4.22 eV. Of that relaxation, 0.22 eV is the correction for the cell's size, mostly for the ions' polarisation beyond it. The motion and its forces are only those within the cell. By the forces that set off that motion, the phonons' mean energy is 44 meV, and so the Huang–Rhys factor is 12. That makes the band 0.36 eV wide at half its height in the cold, and 0.43 eV at 300 K. The two states' parabolas cross 8.6 eV up, which is the classical barrier to capture without light. Any error in HSE06's gap passes into these energies.", "At a charge of +6 the correction for the cell's size is 1.0 eV. It takes the charge as a point, and hasn't been tested here at so high a charge, so what rests on that state is less sure than usual.", "In such a compound of Nb, HSE06's gap may be too wide as well as too narrow, and the levels' depths err with it."], "on DD-RSH-CAM": ["Our DFT code then relaxed the perfect cell and eight of the defect's structures in DD-RSH-CAM, on the same lattice. The perfect cell's atoms moved by up to 0.08 Å, which gained 1.75 eV, and the defect's structures were given the same moves beforehand. The valence-band top and the gap of 6.19 eV are DD-RSH-CAM's by our DFT code for the crystal's own cell, whose atoms were relaxed likewise, but on a k-mesh and with its symmetry kept. That widened the gap by 0.16 eV. DD-RSH-CAM's share of exact exchange falls from 100% at short range to 20% at long range, which is the inverse of the crystal's electronic permittivity, and is half way between at 0.3 Å. Where a band edge is made of d levels whose shell isn't full, DD-RSH-CAM's gap can be far too wide: by 1 to 3 eV in the monoxides from MnO to NiO (Liu et al., 2020, J. Phys.: Condens. Matter 32, 015502). In our tests it is 0.7 eV too wide in TiO₂, whose shell is empty, and in LiCoO₂, whose cobalt has no moment, it is 6.5 eV where HSE06 gives 4.2.", "The study in r²SCAN has these doubts. At a charge of −1, but for the move of the conduction-band bottom to HSE06's, electrons are bound hardly more deeply than in the perfect crystal, if at all, and may lie on the host. So that charge isn't counted. Whether a charge more negative than 0 is stable isn't known, since that turns on an energy that this method can't give. The hybrid started only from its structures, so a level beside a charge of −1 isn't settled here either.", "A carrier that is widely spread in r²SCAN isn't shown to be localised in the hybrid. Such an electron's level is less sure. The levels beside a charge of −1 aren't settled.", "A charge of −1 isn't counted, since its last carriers may belong to the host, and stay near the defect only in so small a cell. But it may be a real state of the defect.", "At each structure's end our DFT code searched for a lower electronic state, with the net spin free. The atoms were held in that search, so it can miss a state that is lower only once they have moved. For the states that count it found none more than 0.03 eV lower.", "With r²SCAN, VASP also relaxed the states that are stable or nearly so in a larger supercell, of 190 atoms whose images lie 13.7 Å apart, and corrected them likewise. That changed their energies by +0.29 eV at +6, +0.13 eV at +5, +0.16 eV at +4, +0.08 eV at +3, +0.05 eV at +2, 0.00 eV at +1, −0.04 eV at 0 and −0.05 eV at −1. DD-RSH-CAM wasn't run in that cell, and its energies at those charges are given the same changes. Any other charge takes the change of the nearest one that was repeated.", "As the Fermi level rises through the gap, the defect's charge seems to go from +6 to +2, then 0, then −1. (+6/+2) lies 3.39 eV above the valence-band top and 2.81 eV below the conduction-band bottom. It takes more than one electron at once (negative U), and there the charge +5 lies 1.04 eV higher, +4 lies 0.15 eV higher and +3 lies 1.08 eV higher. (+2/0) lies 3.52 eV above the valence-band top and 2.67 eV below the conduction-band bottom. It takes more than one electron at once (negative U), and there the charge +1 lies 0.57 eV higher. (0/−1) isn't settled, and came out 5.51 eV above the valence-band top and 0.68 eV below the conduction-band bottom.", "Counting from the valence-band top, the study from r²SCAN's energies, in HSE06's gap of 5.0 eV, has (+6/+2) at 2.39 eV; (+2/0) at 2.65 eV; (0/−1) at 4.80 eV. That puts (+6/+2) 2.64 eV, (+2/0) 2.38 eV and (0/−1) 0.23 eV below HSE06's conduction-band bottom. Not all of that study's levels are settled.", "At a charge of 0, it has 2 Li at 2.24 to 2.38 Å and 2 Nb at 2.31 to 2.41 Å, where O had 2 Nb at 1.83 to 2.13 Å and 2 Li at 2.10 to 2.27 Å, and lies 0.3 Å off the site. At a charge of −1, with one unpaired electron and 78% of the atoms' spin on six Nb, it has 2 Li at 2.21 to 2.41 Å and 2 Nb at 2.34 to 2.38 Å, where O had 2 Nb at 1.83 to 2.13 Å and 2 Li at 2.10 to 2.27 Å, and lies 0.4 Å off the site. At a charge of +2, it has 1 O at 1.65 Å and 1 Li at 2.25 Å, where O had 2 Nb at 1.83 to 2.13 Å and 1 Li at 2.10 Å (of which 2 Nb are now 2.49 to 2.66 Å away), and lies 0.7 Å off the site, and one O atom has moved 0.8 Å towards the defect's site.", "At a charge of +4 it can rearrange, but the best such structure that was found misses being stable by 0.15 eV where it comes nearest: it has 2 O at 1.58 Å, where O had 2 Nb at 1.83 to 2.13 Å and 1 Li at 2.10 Å (of which 1 Li is now 2.34 Å away and 2 Nb are now 2.52 to 3.58 Å away), and lies 1.5 Å off the site.", "The defect's own relaxation in DD-RSH-CAM gained 0.45 eV at +6, 0.34 eV at +5, 0.24 eV at +4, 0.23 eV at +3, 0.20 eV at +2, 0.10 eV at +1, 0.08 eV at 0 and 0.10 eV at −1.", "The following capture's numbers are only for information, and aren't settled, since one of its two states isn't counted as stable. At a charge of −1 the defect can capture a hole from the valence-band top, which frees 5.51 eV. The atoms then move, by 2.1 amu^½ Å in mass-weighted distance, and give 0.56 eV to phonons, so the emission peaks at 4.95 eV. Of that relaxation, 0.21 eV is the correction for the cell's size, mostly for the ions' polarisation beyond it. The motion and its forces are only those within the cell. By the forces that set off that motion, the phonons' mean energy is 48 meV, and so the Huang–Rhys factor is 12. That makes the band 0.39 eV wide at half its height in the cold, and 0.45 eV at 300 K. The two states' parabolas cross 10.9 eV up, which is the classical barrier to capture without light. Any error in DD-RSH-CAM's gap passes into these energies.", "At a charge of +6 the correction for the cell's size is 1.0 eV. It takes the charge as a point, and hasn't been tested here at so high a charge, so what rests on that state is less sure than usual."]}, "run_times": ["HSE06 single point, with a search for lower states, in our DFT code, 2 runs (80 atoms): 114 to 359 s each on 8 vCPUs (AMD EPYC).", "HSE06 relaxation, with a search for lower states, in our DFT code, 9 runs (80 atoms): 281 to 1,254 s each on 8 vCPUs (AMD EPYC, Intel Xeon).", "HSE06 band edges of the host in our DFT code (10 atoms): 14 s on 16 vCPUs (AMD EPYC).", "HSE06 relaxation of the host's own cell in our DFT code (10 atoms): 31 s on 8 vCPUs (AMD EPYC).", "HSE06 band edges of the host in our DFT code (10 atoms): 104 s on 8 vCPUs (Intel Xeon).", "DD-RSH-CAM single point, with a search for lower states, in our DFT code, 2 runs (80 atoms): 305 to 384 s each on 8 vCPUs (AMD EPYC).", "DD-RSH-CAM relaxation, with a search for lower states, in our DFT code, 9 runs (80 atoms): 386 to 2,437 s each on 8 vCPUs (AMD EPYC, Intel Xeon).", "DD-RSH-CAM band edges of the host in our DFT code (10 atoms): 30 s on 16 vCPUs (AMD EPYC).", "DD-RSH-CAM relaxation of the host's own cell in our DFT code (10 atoms): 57 s on 8 vCPUs (AMD EPYC).", "DD-RSH-CAM band edges of the host in our DFT code (10 atoms): 84 s on 8 vCPUs (Intel Xeon).", "HSE06 single point of a reference in our DFT code, 2 runs (2 to 32 atoms): 10 to 114 s each on 8 vCPUs (AMD EPYC).", "r²SCAN single point, with a search for lower states, in our DFT code, 5 runs (80 atoms): 29 to 228 s each on 8 vCPUs (AMD EPYC, Intel Xeon).", "r²SCAN single point of a reference in our DFT code, 2 runs (2 to 32 atoms): 9 to 12 s each on 8 vCPUs (AMD EPYC).", "G₀W₀ of the host in our DFT code (10 atoms): 11 s on 16 vCPUs (AMD EPYC).", "G₀W₀ of a doped supercell in our DFT code, 2 runs (80 atoms): 78 to 82 s each on 16 vCPUs (AMD EPYC)."]}